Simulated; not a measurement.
{"formula": "VO", "space_group": "Fm-3m", "property": "sound speeds, the Debye temperature, and rough estimates of the thermal conductivity", "method": {"name": "Christoffel's equation for sound, starting from the crystal as relaxed in PBEsol", "program": "dft", "in_general": "The elastic constants, from strained cells in the ground state's own method, give the speeds and the Debye temperature. Cahill's model gives the conductivity of a glass, and Slack's formula a rough one for the crystal, with no scattering calculated and the anharmonicity guessed from Poisson's ratio. In our test on 51 measured crystals, with r²SCAN's elastic constants, Slack's was typically off by a factor of 2.6, either way. The ground state's own program gives the stresses. Our own scripts fit the elastic constants to them, and apply the published formulas.", "caveats": ["The ground state's runs didn't search the filling of the open d or f shell, so a state of lower energy, perhaps with a gap, may have been missed.", "Real VO has many of both its V and its O sites empty. This is the ideal structure, with none empty."]}, "values": {"longitudinal_sound_speed_of_a_polycrystal_in_km/s": null, "shear_sound_speed_of_a_polycrystal_in_km/s": null, "Debye_mean_of_the_sound_speeds_in_km/s": null, "highest_sound_speed_in_any_direction_in_km/s": null, "lowest_sound_speed_in_any_direction_in_km/s": null, "acoustic_impedance_of_a_polycrystal_in_MRayl": null, "Debye_temperature_from_the_elastic_constants_in_K": null, "least_lattice_thermal_conductivity_at_300_K_by_Cahill's_model_in_W/(m_K)": null, "lattice_thermal_conductivity_at_300_K_by_Slack's_formula_in_W/(m_K)": null}, "structure": {"cell": {"a": 4.186}, "sites": [["V", "4a", 0, 0, 0], ["O", "4b", 0.5, 0.5, 0.5]], "relaxed_in": "PBEsol", "starting_structure": "a calculated one from the Materials Project"}, "notes_on_the_results": {"notes": ["Sound, from the elastic constants by the DFT code's PBEsol: there are no speeds to give.", "Elastic constants in GPa (atoms relaxed under strains of about 2%, averaged over magnetic domains): C₁₁ = 500, C₁₂ = 68.8, C₄₄ = −38.6.", "The crystal is mechanically unstable, and has no moduli: the strain ε₆ lowers its energy."]}, "run_times": {"this_calculation": ["PBEsol relaxation in a fixed cell for the elastic constants, 5 runs (4 atoms, 11,250 k-points, spin-polarised, 1 step): 6 to 16 s each on 16 vCPUs (AMD EPYC), summing to 57 s."]}}